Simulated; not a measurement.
{"formula": "ScWSi", "space_group": "Pnma", "property": "optical response and colour of a metal", "method": {"name": "r²SCAN", "program": "dft", "known_error": "In our tests on 21 metals, its reflectance near 633 nm missed the measured one by 4 percentage points in the median, but by 19 to 28 in copper, TiN and AuAl₂, and in an earlier test by 38 in VN."}, "notes": ["The spectrum is that of independent particles, without local fields or spin–orbit coupling. The free electrons' damping isn't calculated, but taken as 0.1 eV. The transitions between bands are smeared by 0.1 eV, and their lifetimes, which would smooth peaks and dips, are left out.", "A reflectance is a flat surface's at normal incidence, and the colour is that of its mirror reflection in daylight. They and ε are means over polarisations. The film is free-standing and has that mean ε, and the sunlight is AM1.5G. The sphere is far smaller than the wavelength, and a value for a range is a mean over photon energy.", "The lowest plasmon is taken as the first energy at which ε₁ rises through zero with an ε₂ under 2, or under 5 if that zero is sharp. The strongest peak of energy loss can lie far higher. Over 8 eV ε₁ often grazes zero, so the plasmon can be many eV wide, and another zero could have counted. Its energy hasn't been tested against measurement."], "structure": {"cell": {"a": 7.009, "b": 3.535, "c": 8.159}, "sites": [["Sc", "4c", 0.0418, 0.25, 0.1641], ["W", "4c", 0.1263, 0.25, 0.5567], ["Si", "4c", 0.2583, 0.25, 0.8586]], "relaxed_in": "r²SCAN", "starting_structure": "a calculated one from the Open Quantum Materials Database"}, "values": {"unscreened_plasma_energy_of_free_electrons_eV": 3.14, "least_unscreened_plasma_energy_over_polarisations_eV": 2.5, "polarisation_of_plasmon_and_onset": "along b", "lowest_plasmon_eV": 18.71, "interband_onset_eV": null, "reflectance_percent": {"450 nm": 48, "550 nm": 51, "633 nm": 49, "650 nm": 49}, "permittivity_at_633_nm": {"ε1": 8.3, "ε2": 19}, "interband_ε2": {"0.5 eV": 32, "0.75 eV": 24, "1 eV": 26, "1.25 eV": 25, "1.5 eV": 23, "2 eV": 20, "3 eV": 16, "5 eV": 9.6}, "colour_CIELAB": {"L*": 76, "a*": 0, "b*": 2, "C*": 2}, "sunlight_absorbed_by_an_opaque_piece_percent": 49, "daylight_through_a_10_nm_film_percent": 23, "width_of_hyperbolic_range_eV": 0.0, "absorption_of_a_small_sphere_in_water_um2_per_um3": {"400 to 700 nm": 12, "700 to 1350 nm": 4.7}, "mean_interband_ε2_from_800_to_2500_nm": 25}, "ground_state": {"method": "r²SCAN", "program": "dft", "energy_above_hull_meV_per_atom": 4, "magnetic_order": "none"}, "notes_on_the_results": {"notes": ["The free electrons' plasma energy is 3.14 eV (2.5 along a, 3.6 along b and 3.2 along c). The plasmon is given for light polarised along b, where the crystal conducts best. That polarisation's ε₁ first rises through zero at 0.67 eV, but with an ε₂ of 23 that is too damped to count as a plasmon. The lowest zero that is sharp, or has little loss, is the plasmon at 18.71 eV.", "Up to 8 eV, the mean ε₂ of the transitions between bands has a local peak of 8.5 at 7.2 eV. For light polarised along b, the ε₂ of the transitions between bands is already over 1 at 0.3 eV, the lowest energy that is looked at, so no onset is given. A clear window, in which it stays under 1 just above the plasmon, is looked for only where the plasmon lies under 5 eV.", "At 633 nm, depending on the polarisation, it reflects 50% along a, 48% along b and 48% along c, a contrast of 2 points.", "The absorption of a small sphere of it in water has no strong, clear peak between 0.5 and 5 eV, but rises to 53 μm² per μm³ by 5 eV. The sphere's plasmon needs ε₁ near −3.5 and a small ε₂.", "From 5.91 eV to 7.32 eV, ε₁ is negative for one polarisation and positive for another, and that is the widest of several such stretches. But to count as hyperbolic it has to be larger in size than ε₂ in both, and no such range is 0.05 eV wide. Within that stretch it comes nearest at 6.76 eV, where ε is −1.3 + 7.9i along a, 0.31 + 7.2i along b and 2.0 + 9.0i along c."]}, "run_times": {"this_property": ["r²SCAN single point with independent-particle optics (12 atoms, 288 k-points, 144-point k-mesh for the optics, 161 bands, k·p interpolation between the k-points): 2.2 min on 4 vCPUs (AMD EPYC)."]}}